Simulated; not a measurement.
{"formula": "AcTiAsO2", "space_group": "Cmcm", "property": "lattice thermal conductivity", "of": {"temperature_K": 600}, "method": {"name": "the phonons' Boltzmann equation with three-phonon, four-phonon and isotope scattering but none by electrons, and wave-like tunnelling between branches, on forces from r²SCAN", "program": "The DFT code, phono3py 4.13 and FourPhonon 1.3, with our own scripts for the force constants"}, "notes": ["The crystal is taken as perfectly ordered, and any mixing of its elements on one kind of site, as in a solid solution, would usually lower the conductivity, and greatly if their masses differ widely.", "The conductivity is a mean over directions, for the perfect lattice as it is at 0 K, whether or not that survives to this temperature.", "The force constants were fitted to the forces in 128 randomly displaced supercells, without the long-range forces of Born charges, which need a gap.", "In r²SCAN the crystal has no gap, or one of under 0.1 eV. Heat that electrons carry, which is most of a good metal's, is left out, and so is their scattering of phonons. In our test, InAs, InSb and black phosphorus, whose calculated gaps are under 0.1 eV, came within 13% of their measured conductivities. Cu, TiC and θ-TaN came within 15% of the lattice's part in published calculations that have that scattering, but W was 4 times as high. Al was about 2 to 3.5 times as high as published even without it. TiN, HfN, TaC and NbC, which were checked for their high values, were 4 to 9 times as high as published lattice parts.", "The strongest bonds set the cubic forces' share, which says little of a loosely held atom.", "The carriers' medians are weighted by the heat that each mode carries, and that of the free path needn't be the product of the other two. These medians follow whichever modes still carry the heat, so more scattering can raise them.", "Branches are counted from the lowest at each wavevector.", "The phonons' mesh has 910 wavevectors, and a listed mode's share of the heat is that of all its equivalent wavevectors together. The modes nearest Γ also stand for the longer waves that the mesh misses, so their shares, and those of the lowest frequencies, depend on the mesh. The four-phonon rates are sampled at random, so the lifetime and share of a mode that is scattered mostly that way can be far off.", "Tunnelling between branches is in the conductivity, and is left out of the shares of the heat and of the medians.", "The heat capacity and the diffusivity too are the vibrations' alone.", "The supercells' electrons are smeared by 0.2 eV, which weakens any anomaly that comes from the Fermi surface.", "Ac is taken as one isotope, and the defects that radioactive decay leaves in a real crystal, which lower its conductivity, are left out.", "Wavevectors q are in the reciprocal axes of the conventional cell. After ≡ comes the shortest equivalent one.", "The vibrations are calculated without spin–orbit coupling, which can shift them with such heavy atoms."], "caution": "Some of these results are doubtful; see the notes after them.", "values": {"conductivity_W_per_m_K": 1.8, "conductivity_by_axis_W_per_m_K": {"a": 1.8, "b": 1.6, "c": 1.8}, "isotopically_pure_conductivity_W_per_m_K": 1.8, "conductivity_in_100_nm_grains_W_per_m_K": 1.5, "conductivity_by_axis_within_one_100_nm_grain_W_per_m_K": {"a": 1.6, "b": 1.3, "c": 1.6}, "frequency_below_which_heat_is_carried_in_100_nm_grains_cm-1": {"50%": 81, "90%": 347}, "percent_of_heat_by_the_lowest_three_branches_in_100_nm_grains": 51, "lattice_thermal_diffusivity_mm2_per_s": 0.75, "isochoric_heat_capacity_MJ_per_m3_K": 2.35, "heat_carriers": {"median_free_path_nm": 6.4, "median_speed_km_per_s": 2.6, "median_lifetime_ps": 2.9, "percent_of_heat_capacity_that_carries_half_the_heat": 1.3}, "frequency_below_which_heat_is_carried_cm-1": {"50%": 62, "90%": 330}, "percent_of_heat_by_frequency_cm-1": {"0 to 50": 44, "50 to 100": 22, "100 to 150": 14, "150 to 200": 5, "200 to 250": 1, "250 to 300": 1, "300 to 350": 5, "350 to 400": 2, "400 to 450": 0, "450 to 500": 1, "over 500": 5}, "percent_of_heat_by_branch": {"1": 25, "2": 20, "3": 15, "4": 2, "5": 4, "6": 2, "7 to 30": 32}, "modes_that_carry_the_most_heat": [{"branch": 3, "at": "q = (1/13, 1/5, 0)", "equivalent_wavevectors": 4, "frequency_cm-1": 45, "speed_km_per_s": 5.0, "lifetime_ps": 14, "percent_of_heat": 4.1}, {"branch": 1, "at": "q = (1/13, 0, 0)", "equivalent_wavevectors": 2, "frequency_cm-1": 20, "speed_km_per_s": 3.0, "lifetime_ps": 51, "percent_of_heat": 3.2}, {"branch": 2, "at": "q = (0, 1/5, 0)", "equivalent_wavevectors": 2, "frequency_cm-1": 17, "speed_km_per_s": 3.0, "lifetime_ps": 60, "percent_of_heat": 3.0}, {"branch": 3, "at": "q = (0, 1/5, 0)", "equivalent_wavevectors": 2, "frequency_cm-1": 32, "speed_km_per_s": 5.6, "lifetime_ps": 14, "percent_of_heat": 2.5}, {"branch": 3, "at": "q = (0, 0, 1/7)", "equivalent_wavevectors": 2, "frequency_cm-1": 32, "speed_km_per_s": 4.8, "lifetime_ps": 15, "percent_of_heat": 2.5}, {"branch": 1, "at": "q = (0, 1/5, 0)", "equivalent_wavevectors": 2, "frequency_cm-1": 17, "speed_km_per_s": 3.0, "lifetime_ps": 51, "percent_of_heat": 2.5}, {"branch": 1, "at": "q = (0, 0, 1/7)", "equivalent_wavevectors": 2, "frequency_cm-1": 20, "speed_km_per_s": 3.0, "lifetime_ps": 39, "percent_of_heat": 2.4}, {"branch": 3, "at": "q = (0, 1/5, 1/7)", "equivalent_wavevectors": 4, "frequency_cm-1": 44, "speed_km_per_s": 5.0, "lifetime_ps": 5.8, "percent_of_heat": 1.6}], "heat_capacity_weighted_anharmonic_linewidth_percent_of_frequency": 7.4, "that_linewidth_without_four_phonon_scattering_percent": 4.4, "cubic_forces_at_classical_thermal_displacements_percent_of_harmonic": 24, "four_phonon_percent_of_heat_carrying_phonons_scattering": 26, "tunnelling_percent_of_conductivity": 14}, "structure": {"cell": {"a": 3.886, "b": 11.998, "c": 7.273}, "sites": [["Ac", "4c", 0, 0.274, 0.25], ["Ti", "4a", 0, 0, 0], ["As", "4c", 0, 0.5437, 0.25], ["O", "8f", 0, 0.1544, 0.5483]], "relaxed_in": "r²SCAN", "starting_structure": "a calculated one from the Alexandria database"}, "ground_state": {"method": "r²SCAN", "program": "dft", "energy_above_hull_meV_per_atom": 0, "magnetic_order": "none"}, "notes_on_the_results": {"notes": ["The conductivity would be 53% higher without four-phonon scattering, and unchanged in the relaxation-time approximation. The rise without four-phonon scattering is more than those collisions' share suggests, partly since it rests on modes with little other scattering, which are sampled coarsely.", "Our own correction for the longest sound waves, which phono3py's mesh samples poorly, gives 11% of the conductivity.", "The grains' walls are taken to scatter every phonon. The conductivity in grains includes 0.25 W/(m K) of tunnelling, which was calculated again with the walls' scattering added to the modes' widths. The values by axis within one grain include tunnelling.", "Tunnelling isn't calculated again for the mean values without four-phonon scattering and with one isotope of each element, but is held at 0.25 W/(m K).", "By the fitted force constants, the lowest optical mode at Γ is 65 cm⁻¹, moving the atoms mostly along a, with 100% of its kinetic energy on Ti; and the lowest mode of the waves that double the cell, at the zone-boundary point q = (1, 0, 0) ≡ (0, 1, 0), is 56 cm⁻¹, moving the atoms mostly along a, with 100% of its kinetic energy on Ti. A mode can be low because its atoms are heavy, so these shares needn't show which atom is held most loosely.", "At 600 K its phonons are strongly damped. Heat then also shifts their frequencies, which is left out, and can change the value by a third or more.", "A separate calculation of its harmonic spectrum, by frozen waves, found no imaginary mode at its own wavevectors.", "The remaining notes are on the crystal's structure and ground state.", "The ground state's bands, in r²SCAN, touch or overlap only slightly, and that functional can close a real gap."], "on_the_method": {"known_error": "In our test of r²SCAN near 300 K on 7 crystals with such strongly damped phonons, it was typically a factor of 1.4 from the measured value, and mostly too low. None of those was a metal or a magnet, or held hydrogen."}}, "run_times": {"this_property": ["Drawing of randomly displaced supercells: 1 s on 4 vCPUs (AMD EPYC).", "r²SCAN single point, 132 runs: from 19 s (30 atoms, 36 k-points) to 5.2 min (50 atoms, 60 k-points) on 16 vCPUs, summing to 3.5 h.", "phono3py and FourPhonon, phonon Boltzmann transport with three-phonon scattering and randomly sampled four-phonon processes, after a fit of force constants to given forces (10 atoms, 910 three-phonon q-points): 3.5 min on 16 vCPUs (AMD EPYC).", "Together these used 57 vCPU-hours."]}}